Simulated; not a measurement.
{"formula": "TaIr3", "space_group": "P6_3/mmc", "property": "optical response and colour of a metal", "method": {"name": "r²SCAN", "program": "dft", "known_error": "In our tests on 21 metals, its reflectance near 633 nm missed the measured one by 4 percentage points in the median, but by 19 to 28 in copper, TiN and AuAl₂, and in an earlier test by 38 in VN."}, "notes": ["The spectrum is that of independent particles, without local fields or spin–orbit coupling. The free electrons' damping isn't calculated, but taken as 0.1 eV. The transitions between bands are smeared by 0.1 eV, and their lifetimes, which would smooth peaks and dips, are left out.", "A reflectance is a flat surface's at normal incidence, and the colour is that of its mirror reflection in daylight. They and ε are means over polarisations. The film is free-standing and has that mean ε, and the sunlight is AM1.5G. The sphere is far smaller than the wavelength, and a value for a range is a mean over photon energy.", "The lowest plasmon is taken as the first energy at which ε₁ rises through zero with an ε₂ under 2, or under 5 if that zero is sharp."], "values": {"unscreened_plasma_energy_of_free_electrons_eV": 5.06, "least_unscreened_plasma_energy_over_polarisations_eV": 4.58, "polarisation_of_plasmon_and_onset": "along c", "lowest_plasmon_eV": null, "interband_onset_eV": null, "reflectance_percent": {"450 nm": 54, "550 nm": 53, "633 nm": 52, "650 nm": 51}, "permittivity_at_633_nm": {"ε1": 19, "ε2": 23}, "interband_ε2": {"0.5 eV": 30, "0.75 eV": 26, "1 eV": 23, "1.25 eV": 18, "1.5 eV": 20, "2 eV": 24, "3 eV": 31, "5 eV": 16}, "colour_CIELAB": {"L*": 78, "a*": 0, "b*": -2, "C*": 2}, "sunlight_absorbed_by_an_opaque_piece_percent": 45, "daylight_through_a_10_nm_film_percent": 16, "width_of_hyperbolic_range_eV": 0.0, "absorption_of_a_small_sphere_in_water_um2_per_um3": {"400 to 700 nm": 6.1, "700 to 1350 nm": 4.4}, "mean_interband_ε2_from_800_to_2500_nm": 23}, "structure": {"cell": {"a": 5.54, "c": 4.455}, "sites": [["Ta", "2c", "1/3", "2/3", 0.25], ["Ir", "6h", 0.8359, 0.6718, 0.25]], "relaxed_in": "r²SCAN", "starting_structure": "a calculated one from the Materials Project"}, "ground_state": {"method": "r²SCAN", "program": "dft", "energy_above_hull_meV_per_atom": 15, "magnetic_order": "none"}, "notes_on_the_results": {"notes": ["The free electrons' plasma energy is 5.06 eV (4.6 across c and 5.9 along c). The plasmon is given for light polarised along c, where the crystal conducts best. That polarisation's ε₁ first rises through zero at 1.10 eV, but with an ε₂ of 20 that is too damped to count as a plasmon. That polarisation has no plasmon up to 24 eV.", "Up to 8 eV, the mean ε₂ of the transitions between bands has a local peak of 35 at 3.5 eV. For light polarised along c, the ε₂ of the transitions between bands is already over 1 at 0.3 eV, the lowest energy that is looked at, so no onset is given.", "Between 0.5 and 5 eV, a small sphere of it in water absorbs with its most prominent peak at 1.12 eV, where its cross-section for each volume is 5.0 μm² per μm³ and ε is 0.75 + 20i for the polarisation that absorbs most. By 5 eV that cross-section has risen further, to 29. The sphere's plasmon needs ε₁ near −3.5 and a small ε₂.", "From 3.40 eV to 3.82 eV, ε₁ is negative for one polarisation and positive for another, and that is the widest of several such stretches. But to count as hyperbolic it has to be larger in size than ε₂ in both, and no such range is 0.05 eV wide. Within that stretch it comes nearest at 3.60 eV, where ε is 6.4 + 36i across c and −5.7 + 32i along c.", "The remaining notes are on the crystal's structure and ground state.", "The crystal lies 15 meV per atom above another structure of this formula, a measured one (COD 1538001) in space group Pm-3m."]}, "run_times": {"this_property": ["r²SCAN single point with independent-particle optics (8 atoms, 640 k-points, 142 bands, k·p interpolation between the k-points): 92 s on 4 vCPUs (AMD EPYC)."]}}